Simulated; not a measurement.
{"formula": "Na2BaS2", "space_group": "P-3m1", "property": "relaxed structure and formation energy", "method": {"name": "r²SCAN+rVV10", "program": "dft", "known_error": "On compounds with a large volume per atom in our tests, it missed measured formation enthalpies by 0.06 eV per atom and volumes by 1.7% on average. Its competing phases and elements may have used any of our builds. Put on one zero, their energies agreed within 0.13 meV per atom in nine of ten, but about one magnetic run in fifty ended in another state."}, "notes": ["A learned potential took the relaxation's first steps, and DFT finished it. No distortion of lower symmetry was looked for, except any that an order of spins or orbitals brings, so the crystal may be unstable against one.", "The hull is built from a list of measured and predicted phases of these elements, in the same method. Most of those were relaxed by a learned potential and then loosely by DFT, which in a few left the potential's cell as it was.", "The formation energy is relative to bcc Na, bcc Ba and orthorhombic S₈.", "Our list of phases has no other structure of this formula, so none was compared.", "The gap in r²SCAN+rVV10 is typically 20 to 30% too narrow, by our tests."], "structure": {"cell": {"a": 4.553, "c": 7.428}, "sites": [["Na", "2d", "1/3", "2/3", 0.3759], ["Ba", "1a", 0, 0, 0], ["S", "2d", "1/3", "2/3", 0.7551]], "relaxed_in": "r²SCAN+rVV10", "before_relaxation": {"source": "a calculated one from the Open Quantum Materials Database", "space_group": "P-3m1", "cell": {"a": 4.58, "c": 7.497}, "sites": [["Na", "2d", "1/3", "2/3", 0.3765], ["Ba", "1a", 0, 0, 0], ["S", "2d", "1/3", "2/3", 0.7551]]}}, "values": {"formation_energy_eV_per_atom": -1.736, "energy_above_hull_meV_per_atom": 6, "cohesive_energy_eV_per_atom": 3.86, "band_gap_eV": 3.51, "gap_is_direct": false, "least_direct_gap_eV": 3.57, "density_g_per_cm3": 3.08, "volume_Å3_per_atom": 26.66, "magnetic_order": "none", "dimensions_of_bonding": 3, "is_polar": false, "nearest_neighbours_Å": {"Na–S": 2.8, "Ba–S": 3.2}, "neighbours": {"Na": "4 S (3 at 2.80 and 1 at 2.82 Å) [NaS₄ tetrahedron]", "Ba": "6 S at 3.20 Å [BaS₆ octahedron]", "S": "4 Na (3 at 2.80 and 1 at 2.82 Å) and 3 Ba at 3.20 Å"}, "shortest_distances_of_other_pairs_Å": {"Na–Na": 3.21, "Na–Ba": 3.83}, "lowest_mixture_of_other_formulas": [{"formula": "Na2S", "space_group": "Fm-3m", "share_of_atoms": 0.6, "formation_energy_eV_per_atom": -1.271, "structure_is_from": "the Materials Project"}, {"formula": "BaS", "space_group": "Fm-3m", "share_of_atoms": 0.4, "formation_energy_eV_per_atom": -2.448, "structure_is_from": "the Materials Project"}], "energy_above_that_mixture_meV_per_atom": 6}, "notes_on_the_results": {"notes": ["Through its 4 S, Na shares edges with 3 Na and 3 Ba, and corners with 6 Na (Na–S–Na 109°) and 6 Ba. Through its 6 S, Ba shares edges with 6 Na and 6 Ba, and corners with 12 Na.", "The relaxed crystal is itself among the listed phases, one from OQMD.", "No moments survive from a start with parallel spins.", "The band gap is indirect, from Γ to M. The least direct gap lies at Γ."]}, "run_times": {"relaxation_and_ground_state": ["The learned potential PET-MAD, first guess at the structure, which DFT may not use (5 atoms): 18 s on 4 vCPUs (Intel Xeon).", "r²SCAN+rVV10 single point, 2 runs (5 atoms): 3 s (75 k-points, spin-polarised) and 4 s (320 k-points) on 4 vCPUs (AMD EPYC 9R45).", "r²SCAN+rVV10 relaxation (5 atoms, 75 k-points, 4 steps): 3 s on 4 vCPUs (Intel Xeon 6975P-C).", "r²SCAN+rVV10 single point with band energies, 2 runs (5 atoms, 75 k-points): 4 s (bands at 28 k-points) and 8 s (bands at 68 k-points) on 4 vCPUs.", "Together these used 2.7 vCPU-minutes."]}}